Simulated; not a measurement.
{"formula": "ZrMn6Ga6", "space_group": "Imm2", "property": "altermagnetism and spin splitting", "method": {"name": "r²SCAN", "program": "dft", "known_error": "Its classing of a given order agreed with a second analysis for all 137 antiferromagnets in our tests, so it is as sure as the calculated order and structure."}, "notes": ["The remaining notes are on the crystal's structure and ground state.", "r²SCAN can give a metal moments that are too large, or that the real one lacks, and can choose the wrong order.", "r²SCAN's large moments on Mn made several metals' volumes over 5% too large in our tests."], "structure": {"cell": {"a": 8.488, "b": 8.919, "c": 5.186}, "sites": [["Zr", "2a", 0, 0, 0], ["Mn", "4c", 0.2468, 0, 0.4933], ["Mn", "8e", 0.2453, 0.2535, 0.228], ["Ga", "4c", 0.3412, 0, 0.0095], ["Ga", "4d", 0, 0.1648, 0.4872], ["Ga", "4d", 0, 0.3437, 0.9578]], "relaxed_in": "r²SCAN", "starting_structure": "a calculated one from the Open Quantum Materials Database"}, "values": {"is_altermagnet": false, "largest_spin_moment_within_a_sphere_μB": 3.26, "best_other_order_less_best_altermagnet_meV_per_magnetic_atom": -53}, "ground_state": {"method": "r²SCAN", "program": "dft", "energy_above_hull_meV_per_atom": 43, "magnetic_order": "antiferromagnetic"}, "notes_on_the_results": {"notes": ["In the calculated order, spins are opposed in all of the Mn1–Mn2 pairs at 2.51 Å and in all of the Mn2–Mn2 pairs at 2.59 Å. An element's sites are numbered as they come in the structure. The real crystal's pattern can be another.", "It isn't an altermagnet, since a translation takes one spin's atoms to the other's, which makes the two spins' bands the same at every k-point. Of the orders that were searched, the best altermagnet lies 53 meV per Mn higher. That compares the best order of each sort on the structure and k-points of the search's rougher runs, and so leaves out what each gains by relaxing.", "The remaining notes are on the crystal's structure and ground state.", "The crystal's relaxation began in space group Immm with 13 atoms in the primitive cell, and didn't keep that symmetry."]}}